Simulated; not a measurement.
{"material": "amorphous Hf₀.₉Zr₀.₁O₁.₇₁N₀.₁₉ on Si", "family": "amorphous insulators on silicon, germanium and other cubic channels", "design": {"channel": "Si", "host": "Hf", "guest": "Zr", "share": 0.1, "nitrogen": 0.1}, "what": "one periodic stack of amorphous Hf₀.₉Zr₀.₁O₁.₇₁N₀.₁₉ and Si(001), with two interfaces", "formula": "Hf35Zr4N10O79Si88", "method": "A stack is periodic, with two abrupt interfaces on Si(001), and has no native oxide, interlayer, hydrogen or fixed charge. The insulator has just enough extra anions to take the electrons of the faces' cut bonds. The insulator was melted and quenched between the faces by the learned potential PET-MAD, with every mass set to 25 u, under restraints that keep the channel whole, its back bonds free of anions, the anions apart and the film unpolarised. Then r²SCAN relaxed it for up to about eight steps at one k-point, with the channel's inner planes held, and lined up the two sides by the potentials at their atoms. The insulator's edges are medians over 6 cells of the glass alone, which PET-MAD quenched and r²SCAN relaxed. They are from PBE0 with 1/ε∞ of exact exchange, in one snapshot of PET-MAD's zero-point and 300 K vibrations. The channel's edges are HSE06's at r²SCAN's lattice, with the valence edge raised as spin–orbit coupling raises r²SCAN's. The code is our DFT code, but for the channel's lattice and spin–orbit shift and the glass's ε∞, which are VASP's.", "check_against_measurements": {"summary": "This method failed its check, against internal photoemission from one group on 12 channels and photoemission from seven groups on silicon. Between channels, a change in the insulator's conduction edge over the channel's valence edge was 0.68 eV off (root mean square), where 0.5 was allowed and predicting no change gives 0.70. A change of insulator was 0.69 eV off for electrons, against 0.64, and 0.87 for holes, against 0.92. Without silica, both were about twice as far off as predicting no change. Against internal photoemission, the conduction edges of insulators other than silica lay 0.5 eV too low on silicon, on average, and 0.5 eV too high on germanium. Barriers for holes were 0.7 eV too high on average, and Al₂O₃'s and HfO₂'s on silicon 0.9 to 2.3 eV too high. Nine of the alloy channels weren't compared, SiGe among them. The channel's gap, which the barrier for electrons subtracts, is unchecked, as are the density, the permittivity and the bonds.", "properties": {}}, "caveats": ["The potential feels no long-range field, and it sets where the ions near the interface end up, and so the interface's dipole. Melting eight pairs again in r²SCAN moved their mean barriers by up to 0.7 eV, and the standard errors leave that out.", "A stack has a gap if r²SCAN gives it over 0.3 eV at its one k-point. The others are averaged in, and the mean is unsound if they are the majority.", "By our own rule, a cell is partly crystallised if its cations' strongest Bragg peak is over half a perfect crystal's. Glassy ones have 0.15 to 0.4 of it, and some lie between.", "The hybrid's gaps of these glasses can miss those of real films by about 2 eV either way. Silica's is 9.9 eV against a measured 8.9 (Afanas'ev and Stesmans, 2000)."], "against_photoemission": "This very pair wasn't compared. In the check's HfO₂ on Si, the insulator's conduction edge over the channel's valence edge is 0.65 eV below the median of 3 series of measurements (whose values span 0.1 eV), and the barrier for holes is 1.12 eV above the median of 6 series of measurements (whose values span 0.6 eV). In the check's Hf₀.₉Si₀.₁O₂ on Si, the insulator's conduction edge over the channel's valence edge is 0.25 eV below one group's measured value, and the barrier for holes is 0.63 eV above one group's measured value. Nitrogen moves the valence edge, and this design may miss by another amount.", "this_stack": {"electron_barrier_ev": 0.826, "hole_barrier_ev": 3.198, "r2scan_gap_at_one_k_point_ev": 1.115}, "mean_of_all_stacks": {"electron_barrier_ev": 1.39, "hole_barrier_ev": 2.634, "percent_with_a_gap": 90.0}, "partly_crystallised": false, "strongest_bragg_peak_of_the_cations": 0.327, "mean_atom_of_the_channel_faces": {"bonds_to_insulator_anions": 2.0, "bonds_to_insulator_cations": 0.0, "bonds_along_the_face": 0.0, "share_with_under_four_bonds": 0.0}, "largest_force_left_ev_angstrom": 0.108, "quench_ps": 13.8, "structure_from_learned_potential": {"lattice_angstrom": [[10.88, 0.0, 0.0], [0.0, 10.88, 0.0], [0.0, 0.0, 30.556]], "sites_fractional": [["Si", 0.0322, 0.0201, 0.4473], ["Si", 0.2346, 0.2246, 0.4409], ["Si", 0.9822, 0.462, 0.4451], ["Si", 0.2806, 0.7742, 0.4438], ["Si", 0.4872, 0.9818, 0.4478], ["Si", 0.7684, 0.2609, 0.4525], ["Si", 0.5201, 0.5138, 0.4519], ["Si", 0.7344, 0.7253, 0.4444], ["Si", 0.1221, 0.3647, 0.398], ["Si", 0.3798, 0.1177, 0.3997], ["Si", 0.1308, 0.8759, 0.4011], ["Si", 0.3804, 0.6201, 0.4034], ["Si", 0.6263, 0.37, 0.4059], ["Si", 0.8776, 0.1231, 0.4049], ["Si", 0.6288, 0.8743, 0.4026], ["Si", 0.8793, 0.6156, 0.4024], ["Si", 0.995, 0.244, 0.3553], ["Si", 0.2516, 0.9988, 0.355], ["Si", 1.0, 0.7494, 0.3581], ["Si", 0.2502, 0.4987, 0.3577], ["Si", 0.5014, 0.2516, 0.3579], ["Si", 0.7533, 0.0005, 0.3582], ["Si", 0.5015, 0.7486, 0.3572], ["Si", 0.7469, 0.497, 0.3577], ["Si", 0.125, 0.125, 0.3115], ["Si", 0.375, 0.375, 0.3115], ["Si", 0.125, 0.625, 0.3115], ["Si", 0.375, 0.875, 0.3115], ["Si", 0.625, 0.125, 0.3115], ["Si", 0.875, 0.375, 0.3115], ["Si", 0.625, 0.625, 0.3115], ["Si", 0.875, 0.875, 0.3115], ["Si", 0.0, 0.0, 0.267], ["Si", 0.25, 0.25, 0.267], ["Si", 0.0, 0.5, 0.267], ["Si", 0.25, 0.75, 0.267], ["Si", 0.5, 0.0, 0.267], ["Si", 0.75, 0.25, 0.267], ["Si", 0.5, 0.5, 0.267], ["Si", 0.75, 0.75, 0.267], ["Si", 0.125, 0.375, 0.2225], ["Si", 0.375, 0.125, 0.2225], ["Si", 0.125, 0.875, 0.2225], ["Si", 0.375, 0.625, 0.2225], ["Si", 0.625, 0.375, 0.2225], ["Si", 0.875, 0.125, 0.2225], ["Si", 0.625, 0.875, 0.2225], ["Si", 0.875, 0.625, 0.2225], ["Si", 0.0, 0.25, 0.178], ["Si", 0.25, 0.0, 0.178], ["Si", 0.0, 0.75, 0.178], ["Si", 0.25, 0.5, 0.178], ["Si", 0.5, 0.25, 0.178], ["Si", 0.75, 0.0, 0.178], ["Si", 0.5, 0.75, 0.178], ["Si", 0.75, 0.5, 0.178], ["Si", 0.125, 0.125, 0.1335], ["Si", 0.375, 0.375, 0.1335], ["Si", 0.125, 0.625, 0.1335], ["Si", 0.375, 0.875, 0.1335], ["Si", 0.625, 0.125, 0.1335], ["Si", 0.875, 0.375, 0.1335], ["Si", 0.625, 0.625, 0.1335], ["Si", 0.875, 0.875, 0.1335], ["Si", 0.0046, 0.9983, 0.0886], ["Si", 0.2513, 0.2452, 0.0884], ["Si", 0.0004, 0.5019, 0.0897], ["Si", 0.2475, 0.7504, 0.0885], ["Si", 0.4976, 0.0056, 0.088], ["Si", 0.7481, 0.2484, 0.0875], ["Si", 0.5064, 0.4976, 0.089], ["Si", 0.7484, 0.7495, 0.0878], ["Si", 0.1253, 0.3745, 0.0473], ["Si", 0.3744, 0.1264, 0.0396], ["Si", 0.1242, 0.8731, 0.0411], ["Si", 0.384, 0.6297, 0.0477], ["Si", 0.6231, 0.3718, 0.0405], ["Si", 0.8814, 0.1248, 0.0452], ["Si", 0.6231, 0.8812, 0.0447], ["Si", 0.8772, 0.6226, 0.0434], ["Si", 0.9852, 0.2713, 0.0014], ["Si", 0.2719, 0.9745, 0.9966], ["Si", 0.9706, 0.772, 0.9975], ["Si", 0.2687, 0.49, 0.0085], ["Si", 0.4681, 0.281, 0.9933], ["Si", 0.7689, 0.9865, 0.0023], ["Si", 0.4828, 0.772, 0.0004], ["Si", 0.7762, 0.4755, 0.9997], ["Hf", 0.3371, 0.8487, 0.7578], ["O", 0.0093, 0.8537, 0.6113], ["O", 0.6271, 0.6256, 0.4659], ["Hf", 0.4036, 0.5571, 0.8342], ["O", 0.0047, 0.4832, 0.6064], ["O", 0.407, 0.5092, 0.7172], ["N", 0.9861, 0.1254, 0.6122], ["O", 0.5344, 0.0261, 0.4958], ["O", 0.5984, 0.0736, 0.8725], ["Zr", 0.6302, 0.0957, 0.5449], ["O", 0.7467, 0.3014, 0.6351], ["O", 0.5446, 0.0343, 0.6002], ["Hf", 0.7551, 0.6531, 0.8103], ["Hf", 0.0395, 0.8661, 0.7474], ["Hf", 0.9066, 0.6301, 0.7165], ["Hf", 0.6693, 0.3808, 0.7871], ["O", 0.8772, 0.369, 0.9879], ["N", 0.3936, 0.9972, 0.7175], ["O", 0.1806, 0.6569, 0.6098], ["Hf", 0.24, 0.3144, 0.8102], ["Hf", 0.2334, 0.5817, 0.7275], ["O", 0.0131, 0.454, 0.9075], ["Zr", 0.9665, 0.6614, 0.6111], ["N", 0.9388, 0.1685, 0.8645], ["O", 0.8212, 0.0711, 0.6947], ["O", 0.7461, 0.5667, 0.7443], ["O", 0.405, 0.4081, 0.6277], ["O", 0.7815, 0.9257, 0.8659], ["O", 0.6008, 0.7713, 0.701], ["O", 0.7336, 0.5326, 0.9532], ["O", 0.0041, 0.7071, 0.5461], ["O", 0.0582, 0.6965, 0.6811], ["O", 0.5575, 0.717, 0.5822], ["Hf", 0.5443, 0.2832, 0.8813], ["O", 0.9376, 0.9787, 0.7807], ["O", 0.2696, 0.4688, 0.5553], ["O", 0.5701, 0.2458, 0.8116], ["O", 0.5438, 0.7142, 0.9566], ["O", 0.7734, 0.7657, 0.4959], ["Hf", 0.8913, 0.8594, 0.5364], ["O", 0.1348, 0.1248, 0.4619], ["N", 0.3426, 0.2388, 0.7549], ["O", 0.2158, 0.021, 0.9503], ["O", 0.3762, 0.8701, 0.9853], ["O", 0.1989, 0.5687, 0.9714], ["O", 0.4241, 0.695, 0.7731], ["O", 0.5437, 0.2762, 0.565], ["Hf", 0.9462, 0.3058, 0.6254], ["O", 0.3858, 0.8749, 0.4565], ["Hf", 0.3952, 0.3322, 0.6937], ["Hf", 0.0884, 0.0949, 0.9125], ["O", 0.808, 0.2831, 0.7601], ["Hf", 0.9293, 0.9853, 0.6493], ["N", 0.0655, 0.5053, 0.487], ["O", 0.008, 0.738, 0.9451], ["O", 0.1658, 0.7335, 0.7692], ["O", 0.1912, 0.9706, 0.7741], ["O", 0.1337, 0.3091, 0.6153], ["Hf", 0.4812, 0.1128, 0.7695], ["O", 0.829, 0.6269, 0.6563], ["O", 0.4878, 0.4789, 0.5026], ["N", 0.0445, 0.3885, 0.8181], ["Zr", 0.2203, 0.1003, 0.7202], ["Hf", 0.7248, 0.2289, 0.6987], ["O", 0.3639, 0.3892, 0.9873], ["O", 0.2692, 0.5975, 0.876], ["Hf", 0.7187, 0.9126, 0.7197], ["O", 0.3207, 0.2915, 0.477], ["O", 0.1894, 0.1709, 0.8524], ["Hf", 0.6574, 0.6415, 0.5384], ["Zr", 0.1519, 0.6045, 0.5261], ["Hf", 0.9837, 0.3424, 0.7531], ["Hf", 0.0816, 0.5779, 0.808], ["N", 0.2581, 0.5057, 0.7913], ["O", 0.9402, 0.9907, 0.9261], ["O", 0.237, 0.7278, 0.4912], ["O", 0.6374, 0.0815, 0.7387], ["O", 0.6872, 0.8246, 0.7869], ["O", 0.9812, 0.9507, 0.4913], ["O", 0.4556, 0.9555, 0.8033], ["Hf", 0.5949, 0.3955, 0.6144], ["O", 0.9267, 0.3073, 0.6889], ["O", 0.0393, 0.6868, 0.8623], ["O", 0.0426, 0.2198, 0.9561], ["O", 0.7297, 0.2829, 0.8876], ["O", 0.383, 0.3622, 0.848], ["O", 0.6845, 0.4926, 0.5711], ["Hf", 0.6699, 0.7205, 0.6355], ["O", 0.5023, 0.2489, 0.9426], ["O", 0.2197, 0.4368, 0.6847], ["O", 0.2811, 0.9613, 0.6222], ["O", 0.7205, 0.2059, 0.4983], ["Hf", 0.0466, 0.0807, 0.8177], ["O", 0.5483, 0.4825, 0.8829], ["Hf", 0.436, 0.0558, 0.6506], ["O", 0.9228, 0.6897, 0.7864], ["Hf", 0.5601, 0.601, 0.727], ["O", 0.0993, 0.2002, 0.763], ["O", 0.2901, 0.1895, 0.5607], ["O", 0.8515, 0.8626, 0.9905], ["Hf", 0.219, 0.4697, 0.6196], ["O", 0.8687, 0.3711, 0.4606], ["O", 0.5437, 0.7364, 0.8615], ["Hf", 0.9118, 0.3576, 0.867], ["Hf", 0.184, 0.8194, 0.6493], ["O", 0.8762, 0.8187, 0.7181], ["O", 0.7985, 0.4677, 0.8271], ["O", 0.7482, 0.888, 0.652], ["Hf", 0.938, 0.8336, 0.8879], ["O", 0.5971, 0.5551, 0.66], ["N", 0.0396, 0.5165, 0.7413], ["O", 0.5373, 0.2141, 0.6693], ["O", 0.5795, 0.5448, 0.7966], ["Hf", 0.1196, 0.5954, 0.9149], ["Hf", 0.3812, 0.3327, 0.535], ["Hf", 0.6338, 0.625, 0.911], ["O", 0.7846, 0.6905, 0.8751], ["Hf", 0.7779, 0.0928, 0.8981], ["O", 0.2955, 0.7539, 0.6976], ["Hf", 0.6029, 0.8993, 0.8418], ["Hf", 0.1852, 0.1329, 0.6074], ["N", 0.0898, 0.9622, 0.6898], ["O", 0.7224, 0.0593, 0.9591], ["O", 0.5973, 0.3646, 0.7264], ["O", 0.0705, 0.9431, 0.8613], ["O", 0.7932, 0.7201, 0.5799], ["O", 0.7764, 0.9872, 0.5558], ["N", 0.2905, 0.1784, 0.6633]]}, "structure_after_r2scan": {"lattice_angstrom": [[10.88, 0.0, 0.0], [0.0, 10.88, 0.0], [0.0, 0.0, 30.556]], "sites_fractional": [["Si", 0.0303, 0.0244, 0.4448], ["Si", 0.2321, 0.2273, 0.4399], ["Si", 0.9792, 0.4673, 0.4445], ["Si", 0.2805, 0.7769, 0.4424], ["Si", 0.4847, 0.9857, 0.4456], ["Si", 0.7689, 0.2654, 0.4511], ["Si", 0.5161, 0.5169, 0.4499], ["Si", 0.7272, 0.7271, 0.4415], ["Si", 0.1197, 0.3687, 0.3985], ["Si", 0.3772, 0.1215, 0.3991], ["Si", 0.1285, 0.8767, 0.4009], ["Si", 0.3768, 0.6215, 0.4023], ["Si", 0.6243, 0.3713, 0.4059], ["Si", 0.8763, 0.1267, 0.404], ["Si", 0.6262, 0.8783, 0.4011], ["Si", 0.8761, 0.6182, 0.4019], ["Si", 0.9962, 0.2458, 0.3549], ["Si", 0.251, 0.9987, 0.3547], ["Si", 0.9993, 0.7496, 0.3574], ["Si", 0.2489, 0.4983, 0.357], ["Si", 0.5014, 0.2521, 0.3572], ["Si", 0.754, 0.002, 0.3573], ["Si", 0.5006, 0.7486, 0.3564], ["Si", 0.7458, 0.4971, 0.3572], ["Si", 0.125, 0.125, 0.3115], ["Si", 0.375, 0.375, 0.3115], ["Si", 0.125, 0.625, 0.3115], ["Si", 0.375, 0.875, 0.3115], ["Si", 0.625, 0.125, 0.3115], ["Si", 0.875, 0.375, 0.3115], ["Si", 0.625, 0.625, 0.3115], ["Si", 0.875, 0.875, 0.3115], ["Si", 0.0, 0.0, 0.267], ["Si", 0.25, 0.25, 0.267], ["Si", 0.0, 0.5, 0.267], ["Si", 0.25, 0.75, 0.267], ["Si", 0.5, 0.0, 0.267], ["Si", 0.75, 0.25, 0.267], ["Si", 0.5, 0.5, 0.267], ["Si", 0.75, 0.75, 0.267], ["Si", 0.125, 0.375, 0.2225], ["Si", 0.375, 0.125, 0.2225], ["Si", 0.125, 0.875, 0.2225], ["Si", 0.375, 0.625, 0.2225], ["Si", 0.625, 0.375, 0.2225], ["Si", 0.875, 0.125, 0.2225], ["Si", 0.625, 0.875, 0.2225], ["Si", 0.875, 0.625, 0.2225], ["Si", 0.0, 0.25, 0.178], ["Si", 0.25, 0.0, 0.178], ["Si", 0.0, 0.75, 0.178], ["Si", 0.25, 0.5, 0.178], ["Si", 0.5, 0.25, 0.178], ["Si", 0.75, 0.0, 0.178], ["Si", 0.5, 0.75, 0.178], ["Si", 0.75, 0.5, 0.178], ["Si", 0.125, 0.125, 0.1335], ["Si", 0.375, 0.375, 0.1335], ["Si", 0.125, 0.625, 0.1335], ["Si", 0.375, 0.875, 0.1335], ["Si", 0.625, 0.125, 0.1335], ["Si", 0.875, 0.375, 0.1335], ["Si", 0.625, 0.625, 0.1335], ["Si", 0.875, 0.875, 0.1335], ["Si", 0.0023, 0.0007, 0.0887], ["Si", 0.2491, 0.248, 0.088], ["Si", 0.9988, 0.5034, 0.0895], ["Si", 0.2458, 0.7518, 0.0888], ["Si", 0.4957, 0.0067, 0.0882], ["Si", 0.7477, 0.2495, 0.0875], ["Si", 0.5042, 0.4994, 0.089], ["Si", 0.747, 0.7509, 0.0879], ["Si", 0.1236, 0.3786, 0.0461], ["Si", 0.3724, 0.1276, 0.0394], ["Si", 0.1218, 0.8757, 0.0414], ["Si", 0.381, 0.6313, 0.0476], ["Si", 0.6218, 0.3736, 0.0407], ["Si", 0.8804, 0.1268, 0.0443], ["Si", 0.6209, 0.8824, 0.0449], ["Si", 0.8738, 0.6237, 0.0429], ["Si", 0.9833, 0.2754, 0.0008], ["Si", 0.2692, 0.9763, 0.9969], ["Si", 0.966, 0.7772, 0.999], ["Si", 0.269, 0.492, 0.0072], ["Si", 0.4681, 0.2817, 0.9946], ["Si", 0.7647, 0.9893, 0.0023], ["Si", 0.4791, 0.7749, 0.0015], ["Si", 0.7724, 0.4769, 0.9991], ["Hf", 0.3396, 0.8585, 0.7591], ["O", 0.0095, 0.8514, 0.6185], ["O", 0.6222, 0.6278, 0.4631], ["Hf", 0.4004, 0.5663, 0.8329], ["O", 0.0014, 0.4911, 0.6057], ["O", 0.4059, 0.5251, 0.7148], ["N", 0.9869, 0.1317, 0.6134], ["O", 0.53, 0.0326, 0.4938], ["O", 0.5948, 0.0784, 0.872], ["Zr", 0.6247, 0.1038, 0.5427], ["O", 0.7483, 0.3094, 0.6352], ["O", 0.5402, 0.0478, 0.5995], ["Hf", 0.7608, 0.6607, 0.8099], ["Hf", 0.0427, 0.8711, 0.748], ["Hf", 0.9093, 0.6401, 0.7171], ["Hf", 0.6648, 0.3884, 0.7878], ["O", 0.8723, 0.3693, 0.9865], ["N", 0.3941, 0.0094, 0.718], ["O", 0.1715, 0.6635, 0.6139], ["Hf", 0.2379, 0.3218, 0.8102], ["Hf", 0.2297, 0.595, 0.7272], ["O", 0.0027, 0.4659, 0.9097], ["Zr", 0.9607, 0.6693, 0.6062], ["N", 0.9332, 0.1778, 0.864], ["O", 0.8193, 0.0807, 0.6947], ["O", 0.747, 0.5784, 0.7441], ["O", 0.4031, 0.4192, 0.6277], ["O", 0.7785, 0.9334, 0.8664], ["O", 0.5986, 0.7808, 0.7006], ["O", 0.7279, 0.5339, 0.9524], ["O", 0.0044, 0.728, 0.5444], ["O", 0.073, 0.7164, 0.6942], ["O", 0.552, 0.7216, 0.582], ["Hf", 0.5391, 0.2924, 0.8824], ["O", 0.937, 0.9873, 0.7795], ["O", 0.2644, 0.4771, 0.5551], ["O", 0.5663, 0.2541, 0.8123], ["O", 0.5403, 0.7176, 0.9574], ["O", 0.7623, 0.769, 0.4933], ["Hf", 0.8773, 0.8655, 0.5309], ["O", 0.1329, 0.1272, 0.4611], ["N", 0.3426, 0.2473, 0.7549], ["O", 0.2131, 0.0228, 0.9503], ["O", 0.3727, 0.8716, 0.9848], ["O", 0.2092, 0.5675, 0.9667], ["O", 0.423, 0.7024, 0.7741], ["O", 0.5401, 0.2856, 0.5636], ["Hf", 0.945, 0.3132, 0.6258], ["O", 0.3845, 0.8785, 0.455], ["Hf", 0.3938, 0.3458, 0.6946], ["Hf", 0.0902, 0.1024, 0.9123], ["O", 0.8046, 0.2955, 0.7596], ["Hf", 0.9284, 0.9925, 0.651], ["N", 0.0593, 0.5194, 0.4865], ["O", 0.0064, 0.7456, 0.9464], ["O", 0.1735, 0.7432, 0.7741], ["O", 0.1918, 0.9793, 0.7738], ["O", 0.1317, 0.3169, 0.6159], ["Hf", 0.4814, 0.1219, 0.7701], ["O", 0.835, 0.6443, 0.6558], ["O", 0.4861, 0.4887, 0.502], ["N", 0.045, 0.4007, 0.8201], ["Zr", 0.2198, 0.1104, 0.7207], ["Hf", 0.7258, 0.2391, 0.6991], ["O", 0.3641, 0.3892, 0.9874], ["O", 0.2429, 0.6032, 0.8674], ["Hf", 0.7177, 0.9209, 0.7196], ["O", 0.3152, 0.2976, 0.4767], ["O", 0.1862, 0.1767, 0.8528], ["Hf", 0.6449, 0.6428, 0.5371], ["Zr", 0.1496, 0.614, 0.5253], ["Hf", 0.9819, 0.3543, 0.7549], ["Hf", 0.0926, 0.5911, 0.8117], ["N", 0.2623, 0.5082, 0.7887], ["O", 0.9372, 0.0033, 0.9264], ["O", 0.2426, 0.7301, 0.4906], ["O", 0.6347, 0.0926, 0.7372], ["O", 0.6844, 0.8296, 0.7876], ["O", 0.9724, 0.9571, 0.4883], ["O", 0.4564, 0.9638, 0.8035], ["Hf", 0.5909, 0.3963, 0.6143], ["O", 0.9295, 0.3164, 0.6895], ["O", 0.0271, 0.6985, 0.8634], ["O", 0.0437, 0.2289, 0.9549], ["O", 0.7249, 0.2913, 0.8874], ["O", 0.3783, 0.3692, 0.8487], ["O", 0.6784, 0.4993, 0.5715], ["Hf", 0.6691, 0.7272, 0.6348], ["O", 0.5032, 0.2513, 0.9433], ["O", 0.2183, 0.4469, 0.6847], ["O", 0.2806, 0.9706, 0.6235], ["O", 0.7176, 0.2107, 0.4968], ["Hf", 0.0408, 0.089, 0.8181], ["O", 0.5427, 0.4895, 0.8826], ["Hf", 0.4359, 0.0684, 0.6511], ["O", 0.9268, 0.6999, 0.7858], ["Hf", 0.5603, 0.6115, 0.7266], ["O", 0.0982, 0.2122, 0.7641], ["O", 0.2882, 0.2004, 0.5611], ["O", 0.8472, 0.8659, 0.9886], ["Hf", 0.217, 0.4776, 0.6198], ["O", 0.8691, 0.3742, 0.4618], ["O", 0.5288, 0.7429, 0.8628], ["Hf", 0.9083, 0.3669, 0.868], ["Hf", 0.1834, 0.8303, 0.6515], ["O", 0.8751, 0.8303, 0.718], ["O", 0.7976, 0.4751, 0.8265], ["O", 0.7436, 0.8969, 0.6521], ["Hf", 0.9332, 0.8453, 0.89], ["O", 0.6015, 0.5636, 0.6603], ["N", 0.0409, 0.5249, 0.7428], ["O", 0.5369, 0.2312, 0.667], ["O", 0.5772, 0.5518, 0.7962], ["Hf", 0.1102, 0.6052, 0.9157], ["Hf", 0.3768, 0.3426, 0.5337], ["Hf", 0.6279, 0.6307, 0.9115], ["O", 0.774, 0.6999, 0.8748], ["Hf", 0.7721, 0.1005, 0.8985], ["O", 0.3006, 0.7686, 0.699], ["Hf", 0.599, 0.9022, 0.8431], ["Hf", 0.1848, 0.142, 0.6077], ["N", 0.0899, 0.9744, 0.6909], ["O", 0.7156, 0.0599, 0.9587], ["O", 0.5927, 0.3728, 0.7273], ["O", 0.0652, 0.9516, 0.8615], ["O", 0.7876, 0.7244, 0.5774], ["O", 0.7701, 0.9939, 0.554], ["N", 0.2905, 0.189, 0.6637]]}, "definitions": "The barrier for holes is the channel's valence edge less the insulator's, and that for electrons is the insulator's conduction edge less the channel's. By our own rule, the glass's valence edge passes over one filled level for every 20 anions, which in oxides usually puts it 0.2 to 0.7 eV under the highest, and with nitrogen can put it further. Its conduction edge passes over up to as many empty levels that are spread over fewer than ten atoms.", "run_times": ["r²SCAN and HSE06 on the channel's crystal in our DFT code (8 atoms): 26 s on 16 vCPUs (Intel Xeon).", "melt, quench and vibrations of the glass with PET-MAD, 6 runs (99 atoms): 2,649 to 2,935 s each on 4 vCPUs (AMD EPYC).", "r²SCAN relaxation of the glass in our DFT code, 6 runs (99 atoms): 264 to 1,214 s each on 16 vCPUs (AMD EPYC, Intel Xeon).", "levels of the glass in our DFT code, once with HSE06 and twice with dielectric-dependent PBE0, 6 runs (99 atoms): 706 to 851 s each on 16 vCPUs (AMD EPYC, Intel Xeon).", "melt and quench of the insulator on the channel with PET-MAD, 10 runs (216 atoms): 578 to 5,066 s each on 16 vCPUs (AMD EPYC, Intel Xeon).", "r²SCAN relaxation of the stack in our DFT code, 10 runs (216 atoms): 151 to 537 s each on 16 vCPUs (AMD EPYC, Intel Xeon)."]}